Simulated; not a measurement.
{"formula": "Cu2CdGeS4", "space_group": "Pmn2_1", "property": "Bader charges", "method": {"name": "r²SCAN, with Bader's analysis of the density", "program": "our DFT code", "known_error": "In our tests on over 100 crystals, our DFT code's and VASP's mean charges of an element differed by 0.01 e in the median, and by about 0.3 e at most, in perchlorates, where our DFT code's match a calculation with all the electrons."}, "notes": ["A Bader charge is not an oxidation state: in a salt it's usually smaller, and in an alloy it also counts how the atoms share the space.", "Our own script averages the atoms' charges, and gives any maximum of the density on a bond between two like atoms of a non-metal or metalloid to those atoms.", "The remaining notes are on the crystal's structure and ground state.", "r²SCAN puts Cu's and Ag's filled d levels too high, so such a compound's gap is typically 0.6 to 1.1 eV too narrow, and can close."], "values": {"mean_charges_e": {"Cu": 0.54, "Cd": 0.95, "Ge": 1.36, "S": -0.85}, "mean_basin_volumes_Å3": {"Cu": 14.0, "Cd": 19.4, "Ge": 13.3, "S": 24.4}}, "structure": {"cell": {"a": 7.698, "b": 6.536, "c": 6.294}, "sites": [["Cu", "4b", 0.2492, 0.172, 0], ["Cd", "2a", 0, 0.3423, 0.4983], ["Ge", "2a", 0, 0.6776, 0.9958], ["S", "2a", 0, 0.3451, 0.9027], ["S", "2a", 0, 0.7047, 0.3523], ["S", "4b", 0.2304, 0.8449, 0.8629]], "relaxed_in": "r²SCAN", "starting_structure": "a measured one from the Crystallography Open Database"}, "ground_state": {"method": "r²SCAN", "program": "our DFT code", "energy_above_hull_meV_per_atom": 0, "magnetic_order": "none"}, "run_times": {"this_property": ["Our DFT code, r²SCAN single point with Bader charges (16 atoms, 120 k-points): 33 s on 4 vCPUs (AMD EPYC)."]}}